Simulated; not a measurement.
{"material": "amorphous SiO₂/largely crystalline HfO₂ with an oxide layer of 50% Sc and 50% Ta, at 10.9×10¹⁴ cations/cm²", "family": "thinner and thicker dipole layers between amorphous silica and largely crystalline hafnia", "design": {"dopant": "Ta", "codopant": "Sc", "share": 50, "cations": 12}, "added_cations_1e14_per_cm2": {"Sc": 5.44, "Ta": 5.44}, "method": "Learned potentials made this structure. NEP89 quenched the two films, and PET-MAD relaxed them, and then, with every mass set to 25 u, melted the middle of the stack at 5000 K, held it at 3200 K for 4.5 ps, cooled it to 1400 K in 9 ps and then to 100 K, and relaxed it. r²SCAN at 500 eV (PAW, Γ point, dipole correction) then relaxed it for up to 12 steps, towards 0.12 eV/Å. Atoms tagged 0 stayed where the potentials put them, and those tagged 2 moved as one body. The undoped stacks' and crystalline oxides' values were calculated beforehand in the DFT code, with the same PAW files. A threshold shift is the vacuum step of a blank, which is the same stack with a layer of HfO₂, less this stack's. The blank's layer has as many cations as this one. What HSE06 adds to the blank is taken from a blank with eight. No cell was tested for whether bonds still join the silica to the hafnia.", "check_against_measurements": "At this dose the method failed its check. With La, Al and Y, mean shifts from the blank were 0.37 V off, where predicting no shift gives 0.29, though the three came out in the measured order. From the stack with no layer, which wasn't the check's zero, they were 0.20 V off. The measured values were interpolated or scaled from other doses, and the other elements and quantities are unchecked at this one. Measured with Sc alone, in other stacks: −0.05 V for a whole film of its oxide, with fixed charge taken out (Adachi et al., ECS Transactions 11(4), 157, 2007). Measured with Ta alone, in other stacks: about +0.1 V from a cap of unknown dose (Sato et al., VLSI Symposium 2008).", "limits": "There is no silicon channel, gate metal or fixed charge, and the layer was put at the interface by hand. The potentials have no explicit long-range electrostatics. PET-MAD's energies favour large dipoles more than r²SCAN's do, so it probably exaggerates differences between layers. The slab's free faces can set its gap. The melt's height is fixed by an assumed volume for each oxide, which the added thickness mostly repeats.", "note": "This is one small glass. Its step scatters from glass to glass by 0.6 to 1.2 V, depending on the layer, so only the mean of many is a prediction. A state's shares are as the DFT code divides it among the atoms, and another division would give other shares.", "zero_of_the_shifts": "The blank only adds HfO₂ to HfO₂, which should shift nothing, yet its vacuum step lies 0.41 ± 0.05 V from that of the stack with no layer, for an unknown cause. So the zero of these shifts is unsure by about that much, and those from the blank were mostly more negative than the measured ones. This layer's mean shift is negative from the blank and positive from the stack with no layer, so the calculation doesn't show which way it moves a threshold.", "threshold_shift_of_all_cells_V": {"mean": -0.111, "standard_error": 0.075, "cells": 128, "mean_from_the_stack_with_no_layer": 0.299}, "r2SCAN": {"vacuum_step_hafnia_less_silica_eV": -2.352, "slab_gap_eV": 3.948, "highest_filled_state_shares": {"O": 0.95, "Si": 0.02, "Hf": 0.0, "Sc": 0.02, "Ta": 0.01}, "lowest_empty_state_shares": {"O": 0.41, "Si": 0.0, "Hf": 0.29, "Sc": 0.04, "Ta": 0.26}, "threshold_shift_V": 0.482, "largest_force_left_eV_per_angstrom": 0.075, "dopants": {"Sc": {"effective_coordination_number": 4.84, "oxygen_bond_angstrom": 2.074, "share_of_its_oxygens_on_Si": 0.24, "share_of_its_oxygens_on_Hf": 0.36}, "Ta": {"effective_coordination_number": 4.6, "oxygen_bond_angstrom": 1.915, "share_of_its_oxygens_on_Si": 0.19, "share_of_its_oxygens_on_Hf": 0.35}}, "Si_O_Si_bridges": 43, "oxygens_on_one_Si": 10, "O_O_bonds": 0}, "structure_from_the_learned_potentials": {"cell_angstrom": [10.5, 10.5, 31.0], "elements": "O Si Si O Si Si O O O O O O O O Si Si O Si O O Si O Si O O O O O O O O O Si Si Si Si O Si O O O O O O O O O Si Si Si O O Si O Si Si Si O O Si O Si O O O O O O O O Si O O O O Hf O Hf Hf O O Hf O O Hf O O O O O O O O O Hf O O O O Hf Hf O Hf Hf Hf O O Hf O Hf O O Hf Hf Hf O Hf O Hf Hf O Hf O O O O O O O O O O O O Hf O O Hf O O Hf Hf O O Sc O O O O O O O Sc O O Ta O O Sc Ta O Sc O Ta Ta O O O O O O O Sc Ta O O Ta Sc O O", "tags": "001111010100100111101010100001111000001110011111100001000101111000001001212112212111211222221112121212211222212222211212111111122121111222211212111111111111111111111111111111111111", "positions_angstrom": [[3.792, 8.636, 7.875], [7.759, 6.128, 6.142], [9.556, 1.274, 9.681], [5.408, 9.476, 12.332], [10.46, 8.82, 9.178], [1.612, 1.639, 11.532], [2.529, 9.743, 5.946], [4.424, 4.984, 10.09], [0.84, 8.974, 7.749], [9.64, 7.407, 9.159], [9.82, 1.981, 8.278], [0.315, 0.647, 6.258], [1.003, 8.8, 10.433], [5.934, 2.507, 5.852], [5.158, 8.145, 8.616], [6.626, 10.4, 11.819], [9.651, 8.344, 13.6], [3.22, 0.968, 9.271], [6.708, 1.304, 12.653], [5.305, 6.587, 8.234], [8.599, 9.582, 13.615], [7.894, 6.068, 7.753], [5.393, 4.037, 11.009], [7.062, 10.428, 5.806], [5.856, 2.784, 10.128], [6.581, 5.103, 5.694], [7.075, 1.338, 8.004], [5.059, 8.904, 5.569], [7.426, 7.683, 5.733], [5.198, 8.084, 10.216], [3.177, 8.218, 11.897], [6.424, 0.229, 10.247], [8.404, 3.797, 11.026], [0.003, 4.905, 6.281], [1.467, 10.311, 7.031], [2.9, 5.617, 6.075], [6.392, 8.9, 7.874], [5.436, 4.038, 6.159], [4.699, 3.748, 12.414], [5.389, 6.779, 12.64], [8.393, 2.274, 10.347], [0.161, 3.307, 6.128], [8.515, 2.015, 5.955], [6.95, 4.492, 11.503], [1.962, 0.16, 12.143], [0.241, 1.478, 10.726], [2.763, 2.036, 10.425], [9.522, 6.917, 14.345], [6.077, 1.454, 9.267], [7.073, 1.446, 6.385], [10.377, 5.223, 7.88], [4.625, 1.343, 8.583], [3.629, 8.592, 6.239], [8.96, 4.914, 10.002], [6.535, 8.962, 6.235], [9.963, 1.967, 6.658], [4.356, 5.309, 8.499], [1.449, 2.799, 12.623], [9.2, 5.596, 5.56], [2.327, 9.385, 11.17], [3.296, 10.052, 10.042], [4.821, 8.038, 11.819], [9.481, 10.154, 9.376], [1.372, 5.433, 5.607], [4.016, 4.548, 5.488], [2.956, 5.472, 7.701], [5.168, 4.098, 7.775], [2.117, 0.875, 8.104], [9.806, 3.106, 14.909], [3.246, 7.139, 5.667], [9.157, 5.873, 8.733], [8.016, 9.62, 12.075], [4.273, 7.49, 25.512], [4.203, 6.472, 21.736], [0.775, 10.304, 25.467], [5.943, 0.186, 21.355], [0.661, 7.088, 18.352], [0.775, 3.684, 23.977], [4.275, 8.936, 23.99], [4.249, 3.925, 21.807], [6.027, 5.099, 23.495], [2.482, 5.36, 21.497], [4.755, 10.27, 17.265], [0.689, 9.263, 21.73], [4.274, 3.683, 23.979], [9.599, 3.624, 19.893], [1.54, 4.097, 17.707], [6.026, 10.349, 23.505], [0.774, 5.05, 25.452], [7.772, 10.303, 25.466], [7.777, 5.051, 25.452], [2.525, 5.098, 23.496], [7.755, 4.187, 21.776], [4.494, 3.109, 15.313], [2.417, 0.231, 21.202], [7.772, 2.246, 25.508], [6.321, 6.95, 20.628], [7.772, 7.49, 25.511], [9.91, 7.334, 15.91], [6.023, 6.346, 25.082], [7.624, 8.081, 19.703], [4.272, 2.244, 25.51], [0.775, 8.938, 23.992], [0.928, 2.853, 19.266], [7.61, 2.788, 20.032], [2.525, 2.569, 23.695], [9.525, 7.823, 23.7], [7.774, 8.937, 23.991], [9.523, 10.35, 23.51], [5.858, 5.26, 21.476], [6.023, 7.823, 23.699], [2.524, 10.35, 23.508], [9.524, 6.344, 25.082], [9.523, 1.102, 25.091], [2.524, 6.345, 25.082], [9.625, 8.968, 19.355], [9.667, 4.992, 21.422], [0.774, 2.246, 25.507], [9.376, 0.128, 21.266], [6.024, 1.098, 25.089], [5.245, 8.118, 15.783], [0.481, 7.721, 20.357], [6.2, 5.286, 16.008], [4.293, 9.295, 21.909], [0.875, 3.877, 21.826], [8.515, 0.853, 19.358], [7.815, 1.388, 21.655], [9.523, 2.571, 23.697], [4.278, 10.302, 25.464], [4.318, 7.054, 18.537], [4.275, 5.049, 25.452], [6.013, 4.12, 19.857], [0.673, 6.362, 21.812], [0.576, 1.203, 20.8], [4.313, 7.991, 20.331], [9.525, 5.098, 23.495], [6.022, 2.57, 23.696], [7.773, 3.685, 23.978], [2.525, 7.824, 23.7], [2.634, 1.603, 19.39], [4.309, 2.808, 19.923], [2.524, 1.1, 25.09], [7.883, 9.217, 21.638], [0.774, 7.49, 25.511], [6.425, 5.415, 13.737], [1.947, 4.071, 14.951], [10.425, 1.886, 17.783], [6.825, 3.323, 14.388], [2.472, 1.683, 16.636], [7.077, 1.125, 16.246], [2.82, 9.489, 19.709], [0.115, 5.836, 13.782], [8.382, 2.206, 13.704], [9.037, 9.912, 17.01], [2.636, 4.277, 19.812], [5.397, 6.721, 16.949], [4.832, 0.444, 14.548], [9.26, 3.617, 12.393], [6.19, 3.256, 16.469], [0.484, 3.966, 13.836], [7.362, 9.358, 14.663], [5.184, 2.279, 13.646], [5.94, 9.325, 19.858], [8.706, 1.232, 17.535], [3.001, 3.428, 16.47], [1.389, 9.414, 17.025], [6.966, 7.348, 17.946], [9.276, 0.498, 13.941], [2.392, 6.954, 20.152], [9.112, 6.66, 20.383], [7.706, 2.904, 17.939], [4.487, 3.179, 17.866], [2.922, 0.114, 17.787], [5.861, 10.076, 15.718], [5.959, 1.592, 19.851], [8.079, 6.256, 14.142], [10.35, 8.526, 17.296], [2.449, 5.912, 18.27], [3.645, 5.564, 16.722], [4.129, 1.281, 21.452]]}, "structure_after_r2SCAN": {"cell_angstrom": [10.5, 10.5, 31.0], "elements": "O Si Si O Si Si O O O O O O O O Si Si O Si O O Si O Si O O O O O O O O O Si Si Si Si O Si O O O O O O O O O Si Si Si O O Si O Si Si Si O O Si O Si O O O O O O O O Si O O O O Hf O Hf Hf O O Hf O O Hf O O O O O O O O O Hf O O O O Hf Hf O Hf Hf Hf O O Hf O Hf O O Hf Hf Hf O Hf O Hf Hf O Hf O O O O O O O O O O O O Hf O O Hf O O Hf Hf O O Sc O O O O O O O Sc O O Ta O O Sc Ta O Sc O Ta Ta O O O O O O O Sc Ta O O Ta Sc O O", "tags": "001111010100100111101010100001111000001110011111100001000101111000001001212112212111211222221112121212211222212222211212111111122121111222211212111111111111111111111111111111111111", "positions_angstrom": [[3.792, 8.636, 7.875], [7.759, 6.128, 6.142], [9.546, 1.259, 9.669], [5.355, 9.498, 12.332], [10.453, 8.818, 9.167], [1.595, 1.644, 11.524], [2.529, 9.743, 5.946], [4.413, 4.992, 10.092], [0.84, 8.974, 7.749], [9.64, 7.403, 9.168], [9.82, 1.981, 8.278], [0.315, 0.647, 6.258], [0.985, 8.818, 10.43], [5.934, 2.507, 5.852], [5.158, 8.145, 8.616], [6.567, 10.433, 11.823], [9.538, 8.377, 13.628], [3.218, 0.972, 9.27], [6.626, 1.341, 12.658], [5.305, 6.587, 8.234], [8.491, 9.617, 13.655], [7.894, 6.068, 7.753], [5.386, 4.048, 10.998], [7.062, 10.428, 5.806], [5.848, 2.797, 10.121], [6.581, 5.103, 5.694], [7.075, 1.338, 8.004], [5.059, 8.904, 5.569], [7.426, 7.683, 5.733], [5.2, 8.095, 10.216], [3.146, 8.216, 11.88], [6.4, 0.246, 10.251], [8.381, 3.787, 11.0], [0.003, 4.905, 6.281], [1.467, 10.311, 7.031], [2.9, 5.617, 6.075], [6.392, 8.9, 7.874], [5.436, 4.038, 6.159], [4.703, 3.802, 12.422], [5.343, 6.796, 12.628], [8.378, 2.258, 10.344], [0.161, 3.307, 6.128], [8.515, 2.015, 5.955], [6.94, 4.492, 11.494], [1.957, 0.172, 12.146], [0.234, 1.453, 10.712], [2.757, 2.042, 10.426], [9.42, 6.932, 14.335], [6.073, 1.465, 9.26], [7.073, 1.446, 6.385], [10.377, 5.223, 7.88], [4.625, 1.343, 8.583], [3.629, 8.592, 6.239], [8.943, 4.9, 9.987], [6.535, 8.962, 6.235], [9.963, 1.967, 6.658], [4.356, 5.309, 8.499], [1.402, 2.806, 12.613], [9.2, 5.596, 5.56], [2.308, 9.398, 11.164], [3.288, 10.059, 10.044], [4.787, 8.058, 11.804], [9.461, 10.142, 9.361], [1.372, 5.433, 5.607], [4.016, 4.548, 5.488], [2.956, 5.472, 7.701], [5.168, 4.098, 7.775], [2.117, 0.875, 8.104], [9.728, 3.154, 14.879], [3.246, 7.139, 5.667], [9.157, 5.873, 8.733], [7.958, 9.671, 12.102], [4.082, 7.595, 25.491], [4.021, 6.543, 21.704], [0.585, 10.409, 25.446], [5.77, 0.261, 21.328], [0.463, 7.14, 18.366], [0.584, 3.789, 23.956], [4.085, 9.041, 23.969], [4.069, 4.006, 21.79], [5.836, 5.204, 23.475], [2.3, 5.434, 21.467], [4.571, 10.265, 17.235], [0.52, 9.342, 21.726], [4.084, 3.788, 23.959], [9.429, 3.705, 19.87], [1.38, 4.153, 17.671], [5.836, 10.454, 23.485], [0.584, 5.154, 25.432], [7.582, 10.408, 25.446], [7.586, 5.155, 25.432], [2.334, 5.203, 23.476], [7.568, 4.272, 21.756], [4.364, 3.159, 15.291], [2.232, 0.304, 21.167], [7.582, 2.351, 25.487], [6.138, 7.03, 20.617], [7.582, 7.595, 25.49], [9.773, 7.341, 15.911], [5.833, 6.45, 25.062], [7.44, 8.157, 19.69], [4.082, 2.349, 25.49], [0.584, 9.042, 23.972], [0.745, 2.911, 19.2], [7.433, 2.868, 20.0], [2.335, 2.674, 23.674], [9.334, 7.928, 23.68], [7.584, 9.042, 23.97], [9.333, 10.454, 23.49], [5.676, 5.332, 21.449], [5.833, 7.928, 23.679], [2.333, 10.455, 23.487], [9.333, 6.449, 25.062], [9.332, 1.207, 25.071], [2.334, 6.45, 25.062], [9.45, 9.048, 19.371], [9.478, 5.072, 21.397], [0.584, 2.351, 25.486], [9.192, 0.2, 21.229], [5.833, 1.203, 25.068], [5.088, 8.129, 15.736], [0.305, 7.797, 20.354], [6.056, 5.332, 16.007], [4.102, 9.374, 21.883], [0.69, 3.966, 21.821], [8.321, 0.901, 19.344], [7.648, 1.479, 21.629], [9.333, 2.676, 23.676], [4.088, 10.407, 25.443], [4.129, 7.136, 18.504], [4.085, 5.154, 25.432], [5.832, 4.197, 19.826], [0.49, 6.434, 21.791], [0.38, 1.275, 20.781], [4.133, 8.059, 20.306], [9.335, 5.203, 23.474], [5.832, 2.675, 23.675], [7.583, 3.79, 23.957], [2.334, 7.929, 23.679], [2.438, 1.665, 19.377], [4.124, 2.871, 19.896], [2.334, 1.205, 25.069], [7.675, 9.31, 21.638], [0.584, 7.595, 25.49], [6.323, 5.426, 13.727], [1.843, 4.12, 14.921], [10.253, 1.906, 17.773], [6.725, 3.334, 14.415], [2.316, 1.734, 16.605], [6.878, 1.146, 16.272], [2.636, 9.56, 19.681], [0.027, 5.873, 13.765], [8.294, 2.246, 13.708], [8.834, 9.928, 17.029], [2.464, 4.346, 19.786], [5.236, 6.763, 16.931], [4.69, 0.468, 14.524], [9.225, 3.616, 12.376], [6.045, 3.301, 16.462], [0.39, 3.995, 13.782], [7.227, 9.388, 14.674], [5.088, 2.3, 13.646], [5.759, 9.406, 19.836], [8.527, 1.258, 17.521], [2.86, 3.475, 16.437], [1.2, 9.455, 17.008], [6.79, 7.412, 17.945], [9.154, 0.531, 14.023], [2.212, 7.026, 20.136], [8.917, 6.75, 20.395], [7.557, 2.954, 17.923], [4.33, 3.198, 17.853], [2.741, 0.161, 17.746], [5.701, 10.094, 15.697], [5.787, 1.668, 19.842], [7.986, 6.253, 14.137], [10.17, 8.558, 17.285], [2.275, 5.973, 18.243], [3.507, 5.578, 16.73], [3.943, 1.354, 21.422]]}, "run_times": ["melt and quench of 2 cells with the learned potential PET-MAD, 64 runs (180 atoms): 2,666 to 7,675 s each on 4 vCPUs (AMD EPYC, Intel Xeon).", "r²SCAN relaxation, 128 runs (180 atoms): 144 to 955 s each on 16 vCPUs (AMD EPYC, Intel Xeon).", "HSE06 single point, 4 runs (180 atoms): 532 to 933 s each on 16 vCPUs (AMD EPYC)."]}